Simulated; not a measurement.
{"formula": "HfMnAl5", "space_group": "P4/mmm", "property": "magnetocrystalline anisotropy and orbital moments", "method": {"name": "r²SCAN with spin–orbit coupling, in the projected form, by second variation, summed by tetrahedra", "program": "dft", "known_error": "On 20 ferromagnetic metals in our tests, given their measured structures and orders, it had the measured easy direction for 16 and the anisotropy constant within a factor of two for 10, but another order can reverse its sign. r²SCAN has no unique form for spins that can tilt. On 60 random magnets with small cells, in the DFT code but with smearing, older PAW data and coarser k-meshes, the spin–orbit part in its multicollinear form, which we trust less, differed from the projected form's by a median of 21%, and had the other sign for 6. In the projected form, second variation came within 10% of self-consistent runs for 56 of the 58 of those that had both."}, "notes": ["In the calculated order, spins are opposed in all of the Mn–Mn pairs at 4.18 Å and in none at 5.91 Å. The real crystal's pattern can be another.", "With so heavy an element, second variation can be a third off a self-consistent result.", "The anisotropy is for 0 K, and includes the dipolar energy. We haven't tested the orbital moments against measurements.", "The remaining notes are on the crystal's structure and ground state.", "r²SCAN can give a metal moments that are too large, or that the real one lacks, and can choose the wrong order."], "structure": {"cell": {"a": 4.18, "c": 6.639}, "sites": [["Hf", "1a", 0, 0, 0], ["Mn", "1b", 0, 0, 0.5], ["Al", "1c", 0.5, 0.5, 0], ["Al", "4i", 0, 0.5, 0.3017]], "relaxed_in": "r²SCAN", "starting_structure": "a calculated one from the Alexandria database"}, "values": {"anisotropy_constant_MJ_per_m3": -1.44, "anisotropy_energy_meV_per_magnetic_atom": -1.0, "easy_plane_at_right_angles_to": "c", "direction_is_clear_of_the_k_point_error": true, "orbital_moments_μB": {"spins along c": {"Mn": 0.029}, "spins along a": {"Mn": 0.047}}}, "ground_state": {"method": "r²SCAN", "program": "dft", "energy_above_hull_meV_per_atom": 66, "magnetic_order": "antiferromagnetic"}, "notes_on_the_results": {"notes": ["Spin–orbit coupling is added to the collinear state by second variation. In r²SCAN the spin moments within atomic spheres are Mn ±2.33 μB.", "The spins lie in the plane at right angles to c. Along c they cost 1.04 meV per magnetic atom more, so K = −1.44 MJ/m³, to within about 0.03 from the k-points and how they are summed.", "In meV per magnetic atom, the energy along a less that along c is made of −1.01 from spin–orbit coupling in second variation with smearing, −0.04 from removing the smearing and +0.01 from the dipolar fields between the atoms (without a sample's shape). Half the change in each element's spin–orbit energy is Hf −0.87, Mn −0.13, Al −0.02. That splits what two elements cause together equally between them, and would add up to the first part if second order were exact.", "Orbital moments are means over a site's atoms, projected on orthogonalised (Löwdin) atomic orbitals, in second variation, and positive where parallel to the atom's spin.", "The dipolar part is summed over the spin density of the run without spin–orbit coupling. It leaves out each atom's field on itself, taking an atom to be all the points that lie nearest to it.", "In its projected form, r²SCAN sees the spin density only along the direction that is being tested, so a tilt of the spins away from that direction has no exchange field.", "The finest k-mesh has 1,944 points. The directions' energies are summed on it by tetrahedra, which have no smearing but converge more slowly with the k-mesh. The density, the spin and orbital moments and the elements' shares have a Gaussian smearing of 0.1 eV. The PAW data and the cutoff, of 528 eV, are the defaults of the DFT code."]}, "run_times": {"this_property": ["r²SCAN single point (14 atoms, 243 k-points, spin-polarised): 44 s on 4 vCPUs (Intel Xeon).", "NumPy and SciPy, dipolar sum over the spin density: 13 s on 4 vCPUs (Intel Xeon).", "r²SCAN single point with force-theorem magnetic anisotropy, continued from the converged state (14 atoms, 243 k-points, 1,944-point k-mesh for the non-self-consistent bands, spin-polarised): 6.3 min on 4 vCPUs (Intel Xeon).", "Together these used 29 vCPU-minutes."]}}